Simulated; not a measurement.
{"formula": "La2NiGa8", "space_group": "P4/mmm", "property": "electric field gradients and quadrupole couplings", "method": {"name": "r²SCAN", "program": "our DFT code", "known_error": "In our tests on 74 crystals, 83 quadrupole couplings of various elements lay typically 10% from the measured ones, and within 25% four times in five, though small ones can be far off."}, "notes": ["The gradients are for atoms at rest. Vzz is the tensor's principal value of largest size. A coupling is the size of eQVzz/h, for the isotope's tabulated quadrupole moment Q (Stone, IAEA, INDC(NDS)-0833, 2021). A site's number counts its element's sites in the structure's order.", "The gradient at Ni is less sure than the known error says. In our repeats of gradients over 0.3 × 10²¹ V/m² that passed our other checks, our DFT code's and VASP's sizes differed by over a quarter at 17 of 48 sites of Ni and 12 of 44 of Ir, against 4% of all others."], "caution": "Some of these results are doubtful; see the notes after them.", "values": {"sites": {"La": {"Vzz_1e21_V_per_m2": 1.75, "asymmetry": 0.0, "isotope": "139La", "quadrupole_coupling_size_MHz": 8.71, "highest_NQR_line_MHz": 1.87}, "Ni": {"Vzz_1e21_V_per_m2": -2.97, "asymmetry": 0.0, "isotope": "61Ni", "quadrupole_coupling_size_MHz": 11.6, "highest_NQR_line_MHz": 5.82}, "Ga1": {"Vzz_1e21_V_per_m2": 8.04, "asymmetry": 0.2, "Vzz_axis": "at right angles to c", "isotope": "69Ga", "quadrupole_coupling_size_MHz": 33.2, "highest_NQR_line_MHz": 16.7}, "Ga2": {"Vzz_1e21_V_per_m2": 5.67, "asymmetry": 0.0, "Vzz_axis": "along c", "isotope": "69Ga", "quadrupole_coupling_size_MHz": 23.4, "highest_NQR_line_MHz": 11.7}, "Ga3": {"Vzz_1e21_V_per_m2": 11.1, "asymmetry": 0.09, "Vzz_axis": "at right angles to c", "isotope": "69Ga", "quadrupole_coupling_size_MHz": 46.0, "highest_NQR_line_MHz": 23.0}}}, "structure": {"cell": {"a": 4.365, "c": 11.478}, "sites": [["La", "2g", 0, 0, 0.3026], ["Ni", "1a", 0, 0, 0], ["Ga", "2e", 0, 0.5, 0.5], ["Ga", "2h", 0.5, 0.5, 0.2872], ["Ga", "4i", 0, 0.5, 0.1114]], "relaxed_in": "r²SCAN", "starting_structure": "a guess, made by putting other elements into a known structure and scaling its cell"}, "ground_state": {"method": "r²SCAN", "program": "our DFT code", "energy_above_hull_meV_per_atom": 164, "magnetic_order": "none"}, "notes_on_the_results": {"notes": ["At Ga1, a coarser mesh of k-points changes the gradient by 9%.", "By Löwdin's projections, Ga1's p orbital along the axis of Vzz holds 0.49 electrons, and the two across it 0.66 each on average; Ga2's p orbital along the axis of Vzz holds 0.58 electrons, and the two across it 0.67 each on average; Ga3's p orbital along the axis of Vzz holds 0.52 electrons, and the two across it 0.75 each on average. These counts move charge from anions to cations, so they compare only between sites with like neighbours, and to about 0.03 electron. In our tests such counts followed large changes of a gradient, but not always those of about 10%.", "At La and Ni, a coarser mesh of k-points may change the gradient by up to a quarter, or by 0.04 × 10²¹ V/m² where it is small."]}, "run_times": {"this_property": ["Our DFT code, r²SCAN single point with electric field gradients (11 atoms, 864 k-points): 12 s on 16 vCPUs (AMD EPYC).", "Our DFT code, r²SCAN single point with electric field gradients (11 atoms, 384 k-points): 14 s on 4 vCPUs (AMD EPYC).", "Our DFT code, r²SCAN single point (11 atoms, 384 k-points): 28 s on 4 vCPUs (AMD EPYC).", "Together these used 6.0 vCPU-minutes."]}}